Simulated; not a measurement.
{"material": "amorphous Ta₀.₉Ca₀.₁O₂.₃₅ on GaN", "family": "amorphous insulators on GaN and silicon carbide", "design": {"channel": "GaN", "host": "Ta", "guest": "Ca", "share": 0.1, "nitrogen": 0}, "what": "one periodic stack of amorphous Ta₀.₉Ca₀.₁O₂.₃₅ and GaN(0001), with two interfaces", "formula": "Ca3Ga120Ta28H18N120O82", "method": "Quenched from the melt with the learned potential PET-MAD, and partly relaxed in r²SCAN with the channel's inner planes held. The barriers use this stack's line-up, HSE06 edges for the channel, and dielectric-dependent PBE0 edges for the vibrating glass. The channel is two mirrored halves, whose backs are capped with hydrogen and face each other across a gap.", "check_against_measurements": {"summary": "Barriers for holes were compared with 18 photoemission values from three groups, mostly of simple oxides on GaN. A change of insulator within one group's values was 0.63 eV off, against 1.03 eV for predicting no change, but among the metal oxides alone it was hardly better than predicting no change. Barriers for electrons failed the same check (1.6 eV off, no better than no change), and oxynitrides, the interface's own dipole and the other properties are unchecked.", "properties": {"barrier for holes": {"bar": "missed, with an error in a change of 0.63 eV, where 0.5 was allowed and predicting no change gives 1.03", "least_change_taken_as_resolved": "0.65 eV"}}, "failed": {"barrier for electrons": "an error in a change of 1.63 eV, against a bar of 0.50 and 1.60 for predicting no change"}}, "known_limit": "Against 12 measured cases on GaN and SiC, ten of this method's conduction edges were within about 0.8 eV, as often high as low. MgO's was about 3 eV too low, and that of an oxide of Al and Ti 1.5 eV too high. So a change in the barrier for electrons between insulators was no better than predicting none.", "caveats": ["By our own rule, a cell is partly crystallised if its cations' strongest Bragg peak is over half a perfect crystal's. Glassy ones have 0.15 to 0.4 of it, and some lie between.", "The hybrid's gaps of these glasses can miss those of real films by about 2 eV either way. Silica's is 9.9 eV against a measured 8.9 (Afanas'ev and Stesmans, 2000), and MgO's barriers on GaN are 2.3 eV for holes and 0.1 for electrons, against a measured 1.2 and 2.8 (Supardan and colleagues, 2019)."], "against_photoemission": "This very pair wasn't compared. In the check's Ta₂O₅ on GaN, the insulator's conduction edge over the channel's valence edge is 0.78 eV above one group's measured value, and the barrier for holes is 0.44 eV above one group's measured value. This design may miss by another amount.", "quench_ps": 13.8, "partly_crystallised": false, "strongest_bragg_peak_of_the_cations": 0.379, "barriers_ev": {"electrons": 1.864, "holes": 0.708}, "r2scan_gap_at_one_k_point_ev": 2.286, "largest_force_left_ev_angstrom": 0.16, "structure_from_learned_potential": {"lattice_angstrom": [[9.567, 5.524, 0.0], [-9.567, 5.524, 0.0], [0.0, 0.0, 46.766]], "sites_fractional": [["Ga", 0.0035, 0.506, 0.5998], ["Ga", 0.1766, 0.8405, 0.6003], ["Ga", 0.0046, 0.0041, 0.5994], ["Ga", 0.1705, 0.3395, 0.6009], ["Ga", 0.3395, 0.6709, 0.5993], ["Ga", 0.3416, 0.1721, 0.5999], ["Ga", 0.5041, 0.5035, 0.5979], ["Ga", 0.6694, 0.8388, 0.5995], ["Ga", 0.5093, 0.0107, 0.6004], ["Ga", 0.6716, 0.3391, 0.5978], ["Ga", 0.8384, 0.6687, 0.5989], ["Ga", 0.8379, 0.1726, 0.5988], ["N", 0.1734, 0.6722, 0.5867], ["N", 0.3409, 0.0063, 0.5857], ["N", 0.1719, 0.1721, 0.5878], ["N", 0.3366, 0.5025, 0.5855], ["N", 0.5046, 0.8406, 0.5868], ["N", 0.5039, 0.3382, 0.5851], ["N", 0.6712, 0.6715, 0.5863], ["N", 0.8376, 0.0043, 0.586], ["N", 0.6722, 0.1732, 0.585], ["N", 0.8377, 0.5051, 0.5849], ["N", 0.0067, 0.8367, 0.5867], ["N", 0.0063, 0.34, 0.5866], ["Ga", 0.1675, 0.6676, 0.5447], ["Ga", 0.3346, 0.0009, 0.5445], ["Ga", 0.1678, 0.1678, 0.545], ["Ga", 0.3333, 0.4999, 0.5442], ["Ga", 0.5006, 0.8347, 0.5447], ["Ga", 0.5002, 0.3335, 0.5439], ["Ga", 0.6673, 0.6673, 0.5443], ["Ga", 0.8338, 0.0005, 0.5443], ["Ga", 0.6669, 0.167, 0.5439], ["Ga", 0.8339, 0.5005, 0.5438], ["Ga", 0.0014, 0.8337, 0.5446], ["Ga", 0.0011, 0.3344, 0.5446], ["N", 0.0, 0.5, 0.5307], ["N", 0.1667, 0.8333, 0.5307], ["N", 0.0, 0.0, 0.5307], ["N", 0.1667, 0.3333, 0.5307], ["N", 0.3333, 0.6667, 0.5307], ["N", 0.3333, 0.1667, 0.5307], ["N", 0.5, 0.5, 0.5307], ["N", 0.6667, 0.8333, 0.5307], ["N", 0.5, 0.0, 0.5307], ["N", 0.6667, 0.3333, 0.5307], ["N", 0.8333, 0.6667, 0.5307], ["N", 0.8333, 0.1667, 0.5307], ["Ga", 0.0, 0.5, 0.4889], ["Ga", 0.1667, 0.8333, 0.4889], ["Ga", 0.0, 0.0, 0.4889], ["Ga", 0.1667, 0.3333, 0.4889], ["Ga", 0.3333, 0.6667, 0.4889], ["Ga", 0.3333, 0.1667, 0.4889], ["Ga", 0.5, 0.5, 0.4889], ["Ga", 0.6667, 0.8333, 0.4889], ["Ga", 0.5, 0.0, 0.4889], ["Ga", 0.6667, 0.3333, 0.4889], ["Ga", 0.8333, 0.6667, 0.4889], ["Ga", 0.8333, 0.1667, 0.4889], ["N", 0.1667, 0.6667, 0.4752], ["N", 0.3333, 1.0, 0.4752], ["N", 0.1667, 0.1667, 0.4752], ["N", 0.3333, 0.5, 0.4752], ["N", 0.5, 0.8333, 0.4752], ["N", 0.5, 0.3333, 0.4752], ["N", 0.6667, 0.6667, 0.4752], ["N", 0.8333, 1.0, 0.4752], ["N", 0.6667, 0.1667, 0.4752], ["N", 0.8333, 0.5, 0.4752], ["N", 0.0, 0.8333, 0.4752], ["N", 1.0, 0.3333, 0.4752], ["Ga", 0.1667, 0.6667, 0.4333], ["Ga", 0.3333, 1.0, 0.4333], ["Ga", 0.1667, 0.1667, 0.4333], ["Ga", 0.3333, 0.5, 0.4333], ["Ga", 0.5, 0.8333, 0.4333], ["Ga", 0.5, 0.3333, 0.4333], ["Ga", 0.6667, 0.6667, 0.4333], ["Ga", 0.8333, 1.0, 0.4333], ["Ga", 0.6667, 0.1667, 0.4333], ["Ga", 0.8333, 0.5, 0.4333], ["Ga", 0.0, 0.8333, 0.4333], ["Ga", 1.0, 0.3333, 0.4333], ["N", 0.0, 0.5, 0.4197], ["N", 0.1667, 0.8333, 0.4197], ["N", 0.0, 0.0, 0.4197], ["N", 0.1667, 0.3333, 0.4197], ["N", 0.3333, 0.6667, 0.4197], ["N", 0.3333, 0.1667, 0.4197], ["N", 0.5, 0.5, 0.4197], ["N", 0.6667, 0.8333, 0.4197], ["N", 0.5, 0.0, 0.4197], ["N", 0.6667, 0.3333, 0.4197], ["N", 0.8333, 0.6667, 0.4197], ["N", 0.8333, 0.1667, 0.4197], ["Ga", 0.0, 0.5, 0.3778], ["Ga", 0.1667, 0.8333, 0.3778], ["Ga", 0.0, 0.0, 0.3778], ["Ga", 0.1667, 0.3333, 0.3778], ["Ga", 0.3333, 0.6667, 0.3778], ["Ga", 0.3333, 0.1667, 0.3778], ["Ga", 0.5, 0.5, 0.3778], ["Ga", 0.6667, 0.8333, 0.3778], ["Ga", 0.5, 0.0, 0.3778], ["Ga", 0.6667, 0.3333, 0.3778], ["Ga", 0.8333, 0.6667, 0.3778], ["Ga", 0.8333, 0.1667, 0.3778], ["N", 0.1667, 0.6667, 0.3641], ["N", 0.3333, 1.0, 0.3641], ["N", 0.1667, 0.1667, 0.3641], ["N", 0.3333, 0.5, 0.3641], ["N", 0.5, 0.8333, 0.3641], ["N", 0.5, 0.3333, 0.3641], ["N", 0.6667, 0.6667, 0.3641], ["N", 0.8333, 1.0, 0.3641], ["N", 0.6667, 0.1667, 0.3641], ["N", 0.8333, 0.5, 0.3641], ["N", 0.0, 0.8333, 0.3641], ["N", 1.0, 0.3333, 0.3641], ["H", 0.3333, 1.0, 0.3423], ["H", 0.1667, 0.1667, 0.3423], ["H", 0.3333, 0.5, 0.3423], ["H", 0.5, 0.8333, 0.3423], ["H", 0.6667, 0.6667, 0.3423], ["H", 0.6667, 0.1667, 0.3423], ["H", 0.8333, 0.5, 0.3423], ["H", 0.0, 0.8333, 0.3423], ["H", 1.0, 0.3333, 0.3423], ["Ga", 0.0019, 0.5066, 0.0012], ["Ga", 0.1683, 0.836, 0.9991], ["Ga", 0.001, 0.9993, 0.0023], ["Ga", 0.1642, 0.3278, 0.0015], ["Ga", 0.3321, 0.6646, 0.0008], ["Ga", 0.332, 0.1687, 0.001], ["Ga", 0.4944, 0.4976, 0.9983], ["Ga", 0.6724, 0.8377, 0.9986], ["Ga", 0.4962, 0.9993, 0.9997], ["Ga", 0.6646, 0.336, 0.9993], ["Ga", 0.8324, 0.6681, 0.0015], ["Ga", 0.8357, 0.1768, 0.9992], ["N", 0.1697, 0.6718, 0.014], ["N", 0.3314, 0.0013, 0.0138], ["N", 0.1666, 0.1659, 0.0156], ["N", 0.3314, 0.4975, 0.0142], ["N", 0.5021, 0.8336, 0.0123], ["N", 0.4994, 0.3357, 0.0138], ["N", 0.6619, 0.6656, 0.0126], ["N", 0.835, 0.0077, 0.0131], ["N", 0.6635, 0.1674, 0.0126], ["N", 0.8307, 0.4991, 0.0141], ["N", 0.0016, 0.8325, 0.0149], ["N", 0.0032, 0.3394, 0.0141], ["Ga", 0.1672, 0.6677, 0.0556], ["Ga", 0.3326, 0.9998, 0.0554], ["Ga", 0.1671, 0.1668, 0.0564], ["Ga", 0.3336, 0.4994, 0.0555], ["Ga", 0.5007, 0.8334, 0.0548], ["Ga", 0.5001, 0.3341, 0.0553], ["Ga", 0.6653, 0.6661, 0.0549], ["Ga", 0.8334, 0.0013, 0.0552], ["Ga", 0.6662, 0.167, 0.0549], ["Ga", 0.8326, 0.4995, 0.0556], ["Ga", 0.001, 0.8332, 0.0559], ["Ga", 0.0006, 0.3341, 0.0556], ["N", 0.0, 0.5, 0.0692], ["N", 0.1667, 0.8333, 0.0692], ["N", 0.0, 0.0, 0.0692], ["N", 0.1667, 0.3333, 0.0692], ["N", 0.3333, 0.6667, 0.0692], ["N", 0.3333, 0.1667, 0.0692], ["N", 0.5, 0.5, 0.0692], ["N", 0.6667, 0.8333, 0.0692], ["N", 0.5, 0.0, 0.0692], ["N", 0.6667, 0.3333, 0.0692], ["N", 0.8333, 0.6667, 0.0692], ["N", 0.8333, 0.1667, 0.0692], ["Ga", 0.0, 0.5, 0.1111], ["Ga", 0.1667, 0.8333, 0.1111], ["Ga", 0.0, 0.0, 0.1111], ["Ga", 0.1667, 0.3333, 0.1111], ["Ga", 0.3333, 0.6667, 0.1111], ["Ga", 0.3333, 0.1667, 0.1111], ["Ga", 0.5, 0.5, 0.1111], ["Ga", 0.6667, 0.8333, 0.1111], ["Ga", 0.5, 0.0, 0.1111], ["Ga", 0.6667, 0.3333, 0.1111], ["Ga", 0.8333, 0.6667, 0.1111], ["Ga", 0.8333, 0.1667, 0.1111], ["N", 0.1667, 0.6667, 0.1248], ["N", 0.3333, 1.0, 0.1248], ["N", 0.1667, 0.1667, 0.1248], ["N", 0.3333, 0.5, 0.1248], ["N", 0.5, 0.8333, 0.1248], ["N", 0.5, 0.3333, 0.1248], ["N", 0.6667, 0.6667, 0.1248], ["N", 0.8333, 1.0, 0.1248], ["N", 0.6667, 0.1667, 0.1248], ["N", 0.8333, 0.5, 0.1248], ["N", 0.0, 0.8333, 0.1248], ["N", 1.0, 0.3333, 0.1248], ["Ga", 0.1667, 0.6667, 0.1666], ["Ga", 0.3333, 1.0, 0.1666], ["Ga", 0.1667, 0.1667, 0.1666], ["Ga", 0.3333, 0.5, 0.1666], ["Ga", 0.5, 0.8333, 0.1666], ["Ga", 0.5, 0.3333, 0.1666], ["Ga", 0.6667, 0.6667, 0.1666], ["Ga", 0.8333, 1.0, 0.1666], ["Ga", 0.6667, 0.1667, 0.1666], ["Ga", 0.8333, 0.5, 0.1666], ["Ga", 0.0, 0.8333, 0.1666], ["Ga", 1.0, 0.3333, 0.1666], ["N", 0.0, 0.5, 0.1803], ["N", 0.1667, 0.8333, 0.1803], ["N", 0.0, 0.0, 0.1803], ["N", 0.1667, 0.3333, 0.1803], ["N", 0.3333, 0.6667, 0.1803], ["N", 0.3333, 0.1667, 0.1803], ["N", 0.5, 0.5, 0.1803], ["N", 0.6667, 0.8333, 0.1803], ["N", 0.5, 0.0, 0.1803], ["N", 0.6667, 0.3333, 0.1803], ["N", 0.8333, 0.6667, 0.1803], ["N", 0.8333, 0.1667, 0.1803], ["Ga", 0.0, 0.5, 0.2221], ["Ga", 0.1667, 0.8333, 0.2221], ["Ga", 0.0, 0.0, 0.2221], ["Ga", 0.1667, 0.3333, 0.2221], ["Ga", 0.3333, 0.6667, 0.2221], ["Ga", 0.3333, 0.1667, 0.2221], ["Ga", 0.5, 0.5, 0.2221], ["Ga", 0.6667, 0.8333, 0.2221], ["Ga", 0.5, 0.0, 0.2221], ["Ga", 0.6667, 0.3333, 0.2221], ["Ga", 0.8333, 0.6667, 0.2221], ["Ga", 0.8333, 0.1667, 0.2221], ["N", 0.1667, 0.6667, 0.2358], ["N", 0.3333, 1.0, 0.2358], ["N", 0.1667, 0.1667, 0.2358], ["N", 0.3333, 0.5, 0.2358], ["N", 0.5, 0.8333, 0.2358], ["N", 0.5, 0.3333, 0.2358], ["N", 0.6667, 0.6667, 0.2358], ["N", 0.8333, 1.0, 0.2358], ["N", 0.6667, 0.1667, 0.2358], ["N", 0.8333, 0.5, 0.2358], ["N", 0.0, 0.8333, 0.2358], ["N", 1.0, 0.3333, 0.2358], ["H", 0.3333, 1.0, 0.2576], ["H", 0.1667, 0.1667, 0.2576], ["H", 0.3333, 0.5, 0.2576], ["H", 0.5, 0.8333, 0.2576], ["H", 0.6667, 0.6667, 0.2576], ["H", 0.6667, 0.1667, 0.2576], ["H", 0.8333, 0.5, 0.2576], ["H", 0.0, 0.8333, 0.2576], ["H", 1.0, 0.3333, 0.2576], ["O", 0.1809, 0.2781, 0.7994], ["O", 0.8521, 0.248, 0.9627], ["Ta", 0.9527, 0.3917, 0.7695], ["Ta", 0.0323, 0.7112, 0.7785], ["O", 0.0853, 0.1028, 0.7242], ["Ta", 0.1428, 0.1219, 0.935], ["O", 0.3634, 0.5654, 0.9046], ["O", 0.9279, 0.1812, 0.8624], ["O", 0.8578, 0.2427, 0.7472], ["O", 0.5456, 0.435, 0.9038], ["O", 0.22, 0.3389, 0.8591], ["Ta", 0.4285, 0.7813, 0.713], ["O", 0.0928, 0.4187, 0.9229], ["O", 0.2253, 0.8837, 0.6386], ["O", 0.8294, 0.5388, 0.8595], ["O", 0.3054, 0.6141, 0.9625], ["O", 0.1874, 0.3666, 0.6411], ["O", 0.3748, 0.3515, 0.6851], ["O", 0.4718, 0.1481, 0.9187], ["Ta", 0.4819, 0.765, 0.8813], ["O", 0.5466, 0.9544, 0.7842], ["O", 0.8828, 0.7731, 0.9111], ["O", 0.7914, 0.2705, 0.9044], ["O", 0.0922, 0.7416, 0.8491], ["O", 0.7135, 0.2322, 0.8511], ["Ta", 0.3447, 0.5016, 0.6596], ["O", 0.6344, 0.7675, 0.903], ["Ta", 0.0766, 0.2902, 0.8312], ["Ta", 0.8615, 0.8929, 0.8136], ["Ta", 0.9506, 0.7227, 0.8742], ["O", 0.3338, 0.1795, 0.9613], ["O", 0.4392, 0.6448, 0.777], ["O", 0.7055, 0.3859, 0.8071], ["Ta", 0.2749, 0.2132, 0.72], ["O", 0.989, 0.5376, 0.6372], ["O", 0.9797, 0.5456, 0.8064], ["O", 0.361, 0.6018, 0.6947], ["O", 0.5949, 0.8423, 0.7344], ["Ta", 0.1738, 0.639, 0.8314], ["Ta", 0.3455, 0.9555, 0.93], ["O", 0.4896, 0.6063, 0.8599], ["O", 0.6429, 0.3573, 0.9601], ["O", 0.4653, 0.34, 0.8512], ["Ta", 0.8719, 0.5338, 0.6668], ["O", 0.3827, 0.1836, 0.6387], ["Ta", 0.7586, 0.1241, 0.8785], ["Ta", 0.5336, 0.3523, 0.6647], ["O", 0.2124, 0.4997, 0.8143], ["O", 0.4565, 0.4209, 0.7917], ["Ta", 0.8433, 0.4061, 0.8358], ["O", 0.3649, 0.6494, 0.6376], ["Ta", 0.2802, 0.4694, 0.9393], ["O", 0.2518, 0.0545, 0.6889], ["O", 0.4503, 0.4646, 0.9584], ["O", 0.3133, 0.7705, 0.7397], ["Ta", 0.3572, 0.0146, 0.6633], ["Ta", 0.5992, 0.8294, 0.7788], ["Ta", 0.4927, 0.3163, 0.9361], ["O", 0.3097, 0.3747, 0.7423], ["Ta", 0.9153, 0.3805, 0.9333], ["O", 0.9954, 0.5424, 0.9624], ["Ta", 0.5107, 0.3173, 0.8136], ["O", 0.8564, 0.6985, 0.9632], ["O", 0.7181, 0.8594, 0.9604], ["O", 0.2914, 0.3052, 0.9154], ["O", 0.6768, 0.3661, 0.6369], ["O", 0.8511, 0.8651, 0.6946], ["O", 0.3984, 0.8489, 0.907], ["O", 0.6676, 0.8149, 0.8174], ["O", 0.6833, 0.5018, 0.6822], ["O", 0.1229, 0.8579, 0.754], ["O", 0.3372, 0.7256, 0.8529], ["Ca", 0.8453, 0.0405, 0.7287], ["O", 0.9844, 0.0521, 0.9127], ["O", 0.8997, 0.8317, 0.8516], ["O", 0.0317, 0.0011, 0.9642], ["O", 0.6808, 0.8343, 0.6393], ["O", 0.8368, 0.6783, 0.6398], ["O", 0.0331, 0.4576, 0.8517], ["O", 0.5372, 0.1968, 0.6817], ["O", 0.6083, 0.9404, 0.8654], ["O", 0.831, 0.3568, 0.682], ["O", 0.8267, 0.1806, 0.6372], ["O", 0.9892, 0.674, 0.6893], ["O", 0.3619, 0.1473, 0.7416], ["O", 0.9218, 0.2987, 0.8075], ["Ta", 0.3007, 0.4479, 0.7784], ["Ta", 0.8342, 0.8385, 0.6563], ["O", 0.8831, 0.5267, 0.9171], ["O", 0.2088, 0.758, 0.7977], ["O", 0.7502, 0.0259, 0.913], ["O", 0.4121, 0.1384, 0.8043], ["O", 0.987, 0.9848, 0.6389], ["Ta", 0.4038, 0.4328, 0.8774], ["Ca", 0.3574, 0.9731, 0.7706], ["Ca", 0.0563, 0.8802, 0.7113], ["O", 0.5338, 0.0468, 0.6398], ["O", 0.4052, 0.8999, 0.6872], ["O", 0.1601, 0.2947, 0.9617], ["O", 0.9191, 0.7702, 0.7964], ["O", 0.4912, 0.4861, 0.6388], ["O", 0.9426, 0.5524, 0.7539], ["Ta", 0.7088, 0.1743, 0.6662], ["O", 0.2093, 0.0141, 0.9182], ["O", 0.9766, 0.0795, 0.8204], ["O", 0.7214, 0.0596, 0.6909], ["Ta", 0.794, 0.8884, 0.9242], ["O", 0.4557, 0.9777, 0.9614], ["Ta", 0.9864, 0.6949, 0.9383], ["O", 0.097, 0.7608, 0.9031], ["O", 0.1729, 0.8256, 0.958], ["O", 0.8046, 0.9177, 0.7732], ["O", 0.1352, 0.4506, 0.7609]]}, "structure_after_r2scan": {"lattice_angstrom": [[9.567, 5.524, 0.0], [-9.567, 5.524, 0.0], [0.0, 0.0, 46.766]], "sites_fractional": [["Ga", 0.0008, 0.5023, 0.6], ["Ga", 0.1734, 0.8362, 0.6001], ["Ga", 0.0015, 0.0001, 0.5998], ["Ga", 0.167, 0.3348, 0.6008], ["Ga", 0.337, 0.6665, 0.5998], ["Ga", 0.3392, 0.1679, 0.6], ["Ga", 0.5012, 0.4996, 0.5985], ["Ga", 0.6673, 0.8352, 0.5999], ["Ga", 0.5064, 0.0066, 0.6005], ["Ga", 0.6693, 0.3359, 0.5981], ["Ga", 0.8358, 0.6648, 0.5989], ["Ga", 0.8349, 0.1689, 0.5992], ["N", 0.1711, 0.6683, 0.5869], ["N", 0.3385, 0.0026, 0.5857], ["N", 0.1694, 0.1679, 0.5878], ["N", 0.3343, 0.4986, 0.5857], ["N", 0.5021, 0.8366, 0.587], ["N", 0.5016, 0.335, 0.5853], ["N", 0.6684, 0.6676, 0.5864], ["N", 0.8352, 0.0011, 0.5861], ["N", 0.6695, 0.1699, 0.5852], ["N", 0.8355, 0.5018, 0.5849], ["N", 0.0041, 0.8334, 0.5866], ["N", 0.0031, 0.3361, 0.5867], ["Ga", 0.1673, 0.667, 0.5449], ["Ga", 0.3344, 0.0005, 0.5445], ["Ga", 0.1673, 0.1672, 0.5451], ["Ga", 0.3331, 0.4995, 0.5443], ["Ga", 0.5002, 0.8342, 0.5448], ["Ga", 0.5, 0.3333, 0.544], ["Ga", 0.6669, 0.6668, 0.5444], ["Ga", 0.8335, 0.0002, 0.5445], ["Ga", 0.6667, 0.1668, 0.5441], ["Ga", 0.8337, 0.5003, 0.5439], ["Ga", 0.0009, 0.8334, 0.5447], ["Ga", 0.0006, 0.3339, 0.5447], ["N", 0.0, 0.5, 0.5307], ["N", 0.1667, 0.8333, 0.5307], ["N", 0.0, 0.0, 0.5307], ["N", 0.1667, 0.3333, 0.5307], ["N", 0.3333, 0.6667, 0.5307], ["N", 0.3333, 0.1667, 0.5307], ["N", 0.5, 0.5, 0.5307], ["N", 0.6667, 0.8333, 0.5307], ["N", 0.5, 0.0, 0.5307], ["N", 0.6667, 0.3333, 0.5307], ["N", 0.8333, 0.6667, 0.5307], ["N", 0.8333, 0.1667, 0.5307], ["Ga", 0.0, 0.5, 0.4889], ["Ga", 0.1667, 0.8333, 0.4889], ["Ga", 0.0, 0.0, 0.4889], ["Ga", 0.1667, 0.3333, 0.4889], ["Ga", 0.3333, 0.6667, 0.4889], ["Ga", 0.3333, 0.1667, 0.4889], ["Ga", 0.5, 0.5, 0.4889], ["Ga", 0.6667, 0.8333, 0.4889], ["Ga", 0.5, 0.0, 0.4889], ["Ga", 0.6667, 0.3333, 0.4889], ["Ga", 0.8333, 0.6667, 0.4889], ["Ga", 0.8333, 0.1667, 0.4889], ["N", 0.1667, 0.6667, 0.4752], ["N", 0.3333, 1.0, 0.4752], ["N", 0.1667, 0.1667, 0.4752], ["N", 0.3333, 0.5, 0.4752], ["N", 0.5, 0.8333, 0.4752], ["N", 0.5, 0.3333, 0.4752], ["N", 0.6667, 0.6667, 0.4752], ["N", 0.8333, 1.0, 0.4752], ["N", 0.6667, 0.1667, 0.4752], ["N", 0.8333, 0.5, 0.4752], ["N", 0.0, 0.8333, 0.4752], ["N", 1.0, 0.3333, 0.4752], ["Ga", 0.1667, 0.6667, 0.4333], ["Ga", 0.3333, 1.0, 0.4333], ["Ga", 0.1667, 0.1667, 0.4333], ["Ga", 0.3333, 0.5, 0.4333], ["Ga", 0.5, 0.8333, 0.4333], ["Ga", 0.5, 0.3333, 0.4333], ["Ga", 0.6667, 0.6667, 0.4333], ["Ga", 0.8333, 1.0, 0.4333], ["Ga", 0.6667, 0.1667, 0.4333], ["Ga", 0.8333, 0.5, 0.4333], ["Ga", 0.0, 0.8333, 0.4333], ["Ga", 1.0, 0.3333, 0.4333], ["N", 0.0, 0.5, 0.4197], ["N", 0.1667, 0.8333, 0.4197], ["N", 0.0, 0.0, 0.4197], ["N", 0.1667, 0.3333, 0.4197], ["N", 0.3333, 0.6667, 0.4197], ["N", 0.3333, 0.1667, 0.4197], ["N", 0.5, 0.5, 0.4197], ["N", 0.6667, 0.8333, 0.4197], ["N", 0.5, 0.0, 0.4197], ["N", 0.6667, 0.3333, 0.4197], ["N", 0.8333, 0.6667, 0.4197], ["N", 0.8333, 0.1667, 0.4197], ["Ga", 0.0, 0.5, 0.3778], ["Ga", 0.1667, 0.8333, 0.3778], ["Ga", 0.0, 0.0, 0.3778], ["Ga", 0.1667, 0.3333, 0.3778], ["Ga", 0.3333, 0.6667, 0.3778], ["Ga", 0.3333, 0.1667, 0.3778], ["Ga", 0.5, 0.5, 0.3778], ["Ga", 0.6667, 0.8333, 0.3778], ["Ga", 0.5, 0.0, 0.3778], ["Ga", 0.6667, 0.3333, 0.3778], ["Ga", 0.8333, 0.6667, 0.3778], ["Ga", 0.8333, 0.1667, 0.3778], ["N", 0.1667, 0.6667, 0.3641], ["N", 0.3333, 1.0, 0.3641], ["N", 0.1667, 0.1667, 0.3641], ["N", 0.3333, 0.5, 0.3641], ["N", 0.5, 0.8333, 0.3641], ["N", 0.5, 0.3333, 0.3641], ["N", 0.6667, 0.6667, 0.3641], ["N", 0.8333, 1.0, 0.3641], ["N", 0.6667, 0.1667, 0.3641], ["N", 0.8333, 0.5, 0.3641], ["N", 0.0, 0.8333, 0.3641], ["N", 1.0, 0.3333, 0.3641], ["H", 0.3333, 1.0, 0.3423], ["H", 0.1667, 0.1667, 0.3423], ["H", 0.3333, 0.5, 0.3423], ["H", 0.5, 0.8333, 0.3423], ["H", 0.6667, 0.6667, 0.3423], ["H", 0.6667, 0.1667, 0.3423], ["H", 0.8333, 0.5, 0.3423], ["H", 0.0, 0.8333, 0.3423], ["H", 1.0, 0.3333, 0.3423], ["Ga", 0.9984, 0.503, 0.0007], ["Ga", 0.1646, 0.8328, 0.999], ["Ga", 0.9992, 0.9963, 0.003], ["Ga", 0.1611, 0.3239, 0.0016], ["Ga", 0.3285, 0.6605, 0.0004], ["Ga", 0.3292, 0.1655, 0.0011], ["Ga", 0.4913, 0.4938, 0.9981], ["Ga", 0.6691, 0.8336, 0.9991], ["Ga", 0.4932, 0.9956, 0.9996], ["Ga", 0.6619, 0.333, 0.9991], ["Ga", 0.8301, 0.6653, 0.0017], ["Ga", 0.8324, 0.173, 0.9989], ["N", 0.1664, 0.6682, 0.0137], ["N", 0.3287, 0.9979, 0.0137], ["N", 0.1651, 0.1635, 0.0159], ["N", 0.3288, 0.4942, 0.0142], ["N", 0.4988, 0.8297, 0.0123], ["N", 0.4971, 0.3328, 0.0137], ["N", 0.6593, 0.662, 0.0128], ["N", 0.8327, 0.0047, 0.0131], ["N", 0.6608, 0.1643, 0.0124], ["N", 0.8283, 0.496, 0.0139], ["N", 0.9991, 0.8289, 0.0152], ["N", 0.0, 0.3363, 0.0137], ["Ga", 0.1667, 0.6673, 0.0553], ["Ga", 0.3322, 0.9995, 0.0553], ["Ga", 0.1672, 0.1668, 0.0566], ["Ga", 0.3333, 0.4991, 0.0555], ["Ga", 0.5, 0.8328, 0.0548], ["Ga", 0.4999, 0.3339, 0.0552], ["Ga", 0.6648, 0.6654, 0.0549], ["Ga", 0.833, 0.0011, 0.0552], ["Ga", 0.6657, 0.1666, 0.0548], ["Ga", 0.8323, 0.4991, 0.0555], ["Ga", 0.0007, 0.8325, 0.0561], ["Ga", 0.0002, 0.3339, 0.0554], ["N", 0.0, 0.5, 0.0692], ["N", 0.1667, 0.8333, 0.0692], ["N", 0.0, 0.0, 0.0692], ["N", 0.1667, 0.3333, 0.0692], ["N", 0.3333, 0.6667, 0.0692], ["N", 0.3333, 0.1667, 0.0692], ["N", 0.5, 0.5, 0.0692], ["N", 0.6667, 0.8333, 0.0692], ["N", 0.5, 0.0, 0.0692], ["N", 0.6667, 0.3333, 0.0692], ["N", 0.8333, 0.6667, 0.0692], ["N", 0.8333, 0.1667, 0.0692], ["Ga", 0.0, 0.5, 0.1111], ["Ga", 0.1667, 0.8333, 0.1111], ["Ga", 0.0, 0.0, 0.1111], ["Ga", 0.1667, 0.3333, 0.1111], ["Ga", 0.3333, 0.6667, 0.1111], ["Ga", 0.3333, 0.1667, 0.1111], ["Ga", 0.5, 0.5, 0.1111], ["Ga", 0.6667, 0.8333, 0.1111], ["Ga", 0.5, 0.0, 0.1111], ["Ga", 0.6667, 0.3333, 0.1111], ["Ga", 0.8333, 0.6667, 0.1111], ["Ga", 0.8333, 0.1667, 0.1111], ["N", 0.1667, 0.6667, 0.1248], ["N", 0.3333, 1.0, 0.1248], ["N", 0.1667, 0.1667, 0.1248], ["N", 0.3333, 0.5, 0.1248], ["N", 0.5, 0.8333, 0.1248], ["N", 0.5, 0.3333, 0.1248], ["N", 0.6667, 0.6667, 0.1248], ["N", 0.8333, 1.0, 0.1248], ["N", 0.6667, 0.1667, 0.1248], ["N", 0.8333, 0.5, 0.1248], ["N", 0.0, 0.8333, 0.1248], ["N", 1.0, 0.3333, 0.1248], ["Ga", 0.1667, 0.6667, 0.1666], ["Ga", 0.3333, 1.0, 0.1666], ["Ga", 0.1667, 0.1667, 0.1666], ["Ga", 0.3333, 0.5, 0.1666], ["Ga", 0.5, 0.8333, 0.1666], ["Ga", 0.5, 0.3333, 0.1666], ["Ga", 0.6667, 0.6667, 0.1666], ["Ga", 0.8333, 1.0, 0.1666], ["Ga", 0.6667, 0.1667, 0.1666], ["Ga", 0.8333, 0.5, 0.1666], ["Ga", 0.0, 0.8333, 0.1666], ["Ga", 1.0, 0.3333, 0.1666], ["N", 0.0, 0.5, 0.1803], ["N", 0.1667, 0.8333, 0.1803], ["N", 0.0, 0.0, 0.1803], ["N", 0.1667, 0.3333, 0.1803], ["N", 0.3333, 0.6667, 0.1803], ["N", 0.3333, 0.1667, 0.1803], ["N", 0.5, 0.5, 0.1803], ["N", 0.6667, 0.8333, 0.1803], ["N", 0.5, 0.0, 0.1803], ["N", 0.6667, 0.3333, 0.1803], ["N", 0.8333, 0.6667, 0.1803], ["N", 0.8333, 0.1667, 0.1803], ["Ga", 0.0, 0.5, 0.2221], ["Ga", 0.1667, 0.8333, 0.2221], ["Ga", 0.0, 0.0, 0.2221], ["Ga", 0.1667, 0.3333, 0.2221], ["Ga", 0.3333, 0.6667, 0.2221], ["Ga", 0.3333, 0.1667, 0.2221], ["Ga", 0.5, 0.5, 0.2221], ["Ga", 0.6667, 0.8333, 0.2221], ["Ga", 0.5, 0.0, 0.2221], ["Ga", 0.6667, 0.3333, 0.2221], ["Ga", 0.8333, 0.6667, 0.2221], ["Ga", 0.8333, 0.1667, 0.2221], ["N", 0.1667, 0.6667, 0.2358], ["N", 0.3333, 1.0, 0.2358], ["N", 0.1667, 0.1667, 0.2358], ["N", 0.3333, 0.5, 0.2358], ["N", 0.5, 0.8333, 0.2358], ["N", 0.5, 0.3333, 0.2358], ["N", 0.6667, 0.6667, 0.2358], ["N", 0.8333, 1.0, 0.2358], ["N", 0.6667, 0.1667, 0.2358], ["N", 0.8333, 0.5, 0.2358], ["N", 0.0, 0.8333, 0.2358], ["N", 1.0, 0.3333, 0.2358], ["H", 0.3333, 1.0, 0.2576], ["H", 0.1667, 0.1667, 0.2576], ["H", 0.3333, 0.5, 0.2576], ["H", 0.5, 0.8333, 0.2576], ["H", 0.6667, 0.6667, 0.2576], ["H", 0.6667, 0.1667, 0.2576], ["H", 0.8333, 0.5, 0.2576], ["H", 0.0, 0.8333, 0.2576], ["H", 1.0, 0.3333, 0.2576], ["O", 0.1591, 0.245, 0.7995], ["O", 0.8458, 0.2374, 0.9619], ["Ta", 0.9282, 0.3593, 0.7694], ["Ta", 0.0074, 0.6778, 0.7785], ["O", 0.071, 0.0841, 0.724], ["Ta", 0.134, 0.1092, 0.9351], ["O", 0.3466, 0.5454, 0.9041], ["O", 0.9073, 0.1491, 0.8623], ["O", 0.8279, 0.2093, 0.7476], ["O", 0.5341, 0.4207, 0.9035], ["O", 0.2009, 0.3114, 0.8593], ["Ta", 0.4084, 0.7612, 0.7131], ["O", 0.0832, 0.4044, 0.9233], ["O", 0.2173, 0.872, 0.6384], ["O", 0.7987, 0.4973, 0.859], ["O", 0.2968, 0.603, 0.9625], ["O", 0.1768, 0.3533, 0.641], ["O", 0.3659, 0.3379, 0.6851], ["O", 0.4693, 0.1373, 0.9188], ["Ta", 0.4621, 0.7403, 0.881], ["O", 0.5206, 0.9227, 0.7855], ["O", 0.8602, 0.7484, 0.9111], ["O", 0.7851, 0.2564, 0.9031], ["O", 0.0606, 0.6955, 0.8505], ["O", 0.6873, 0.1979, 0.8504], ["Ta", 0.3328, 0.4877, 0.6598], ["O", 0.6135, 0.7472, 0.904], ["Ta", 0.056, 0.2583, 0.8313], ["Ta", 0.8371, 0.8575, 0.8142], ["Ta", 0.9196, 0.6805, 0.8753], ["O", 0.3306, 0.1731, 0.9615], ["O", 0.4159, 0.6154, 0.7772], ["O", 0.6809, 0.35, 0.8063], ["Ta", 0.26, 0.1929, 0.7198], ["O", 0.9823, 0.5241, 0.6377], ["O", 0.9556, 0.5101, 0.8058], ["O", 0.3417, 0.5818, 0.695], ["O", 0.5733, 0.8195, 0.7346], ["Ta", 0.1501, 0.6057, 0.8316], ["Ta", 0.3397, 0.944, 0.93], ["O", 0.4733, 0.5837, 0.8597], ["O", 0.6397, 0.3502, 0.9597], ["O", 0.4479, 0.3138, 0.8518], ["Ta", 0.8624, 0.5195, 0.6668], ["O", 0.3775, 0.1741, 0.6387], ["Ta", 0.7407, 0.1004, 0.8785], ["Ta", 0.5243, 0.3408, 0.6649], ["O", 0.1915, 0.4676, 0.8144], ["O", 0.4336, 0.3914, 0.7925], ["Ta", 0.8188, 0.371, 0.835], ["O", 0.3569, 0.6377, 0.638], ["Ta", 0.2727, 0.4571, 0.9397], ["O", 0.2417, 0.0406, 0.6884], ["O", 0.4443, 0.4568, 0.9585], ["O", 0.291, 0.7486, 0.7395], ["Ta", 0.3491, 0.0015, 0.6632], ["Ta", 0.5756, 0.8, 0.7794], ["Ta", 0.4868, 0.3046, 0.936], ["O", 0.2957, 0.3533, 0.7421], ["Ta", 0.906, 0.3678, 0.9322], ["O", 0.9852, 0.5307, 0.9615], ["Ta", 0.4875, 0.2859, 0.8141], ["O", 0.8526, 0.692, 0.9635], ["O", 0.7103, 0.8462, 0.9609], ["O", 0.2821, 0.2918, 0.9158], ["O", 0.6717, 0.3588, 0.6371], ["O", 0.842, 0.8502, 0.6946], ["O", 0.3835, 0.8302, 0.9072], ["O", 0.6436, 0.7852, 0.8179], ["O", 0.6751, 0.4895, 0.6825], ["O", 0.0983, 0.829, 0.7551], ["O", 0.3119, 0.6948, 0.8534], ["Ca", 0.8265, 0.0138, 0.7295], ["O", 0.97, 0.031, 0.9145], ["O", 0.8688, 0.7873, 0.8519], ["O", 0.0377, 0.9937, 0.9658], ["O", 0.6748, 0.8241, 0.6395], ["O", 0.831, 0.6675, 0.6397], ["O", 0.0091, 0.4219, 0.8511], ["O", 0.5295, 0.185, 0.6818], ["O", 0.5886, 0.9156, 0.8658], ["O", 0.822, 0.3434, 0.6826], ["O", 0.8186, 0.1689, 0.6376], ["O", 0.9785, 0.6594, 0.6895], ["O", 0.3391, 0.1209, 0.742], ["O", 0.9004, 0.2637, 0.8072], ["Ta", 0.2785, 0.4173, 0.7788], ["Ta", 0.8278, 0.8271, 0.6562], ["O", 0.8795, 0.5195, 0.9147], ["O", 0.1829, 0.7271, 0.7984], ["O", 0.7351, 0.0068, 0.9131], ["O", 0.3834, 0.1066, 0.8057], ["O", 0.9805, 0.9747, 0.6391], ["Ta", 0.3871, 0.4103, 0.8771], ["Ca", 0.3329, 0.9455, 0.7717], ["Ca", 0.0462, 0.8631, 0.7121], ["O", 0.5263, 0.0359, 0.64], ["O", 0.3921, 0.8864, 0.6876], ["O", 0.1532, 0.2844, 0.9623], ["O", 0.8912, 0.7323, 0.7966], ["O", 0.4824, 0.4753, 0.6391], ["O", 0.9204, 0.5209, 0.7534], ["Ta", 0.7003, 0.161, 0.6668], ["O", 0.206, 0.0062, 0.9187], ["O", 0.9564, 0.0429, 0.8214], ["O", 0.7101, 0.0439, 0.6912], ["Ta", 0.7771, 0.8665, 0.9242], ["O", 0.4488, 0.9659, 0.9615], ["Ta", 0.9803, 0.6857, 0.9382], ["O", 0.0818, 0.7548, 0.9029], ["O", 0.1665, 0.8158, 0.9581], ["O", 0.7811, 0.8858, 0.7737], ["O", 0.1095, 0.4132, 0.7609]]}, "definitions": "The barrier for holes is the channel's valence edge less the insulator's, and that for electrons is the insulator's conduction edge less the channel's. By our own rule, the glass's valence edge passes over one filled level for every 20 anions, which in oxides usually puts it 0.2 to 0.7 eV under the highest, and with nitrogen can put it further. Its conduction edge passes over up to as many empty levels that are spread over fewer than ten atoms.", "run_times": ["r²SCAN and HSE06 on the channel's crystal (4 atoms): 11 s on 16 vCPUs (Intel Xeon).", "melt, quench and vibrations of the glass with PET-MAD, 6 runs (97 atoms): 1,862 to 2,019 s each on 4 vCPUs (AMD EPYC).", "r²SCAN relaxation of the glass in the DFT code, 6 runs (97 atoms): 222 to 972 s each on 16 vCPUs (Intel Xeon).", "levels of the glass in the DFT code, once with HSE06 and twice with dielectric-dependent PBE0, 6 runs (97 atoms): 283 to 725 s each on 16 vCPUs (Intel Xeon).", "melt and quench of the insulator on the channel with PET-MAD, 10 runs (281 atoms): 801 to 2,322 s each on 16 vCPUs (AMD EPYC, Intel Xeon).", "r²SCAN relaxation of the stack in the DFT code, 10 runs (371 atoms): 545 to 1,282 s each on 16 vCPUs (Intel Xeon)."]}